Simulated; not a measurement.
{"formula": "In3O3(PO4)", "space_group": "R3m", "property": "spin–orbit splittings at the band edges", "method": {"name": "r²SCAN with spin–orbit coupling", "program": "dft", "known_error": "In our tests on 11 semiconductors with no atom heavier than tellurium, r²SCAN's split-off energies were typically 5% under the measured ones (in Carrier and Wei, arXiv:cond-mat/0403409), while its gaps are usually too narrow, and its spin splittings have had only one test against measurement (Sakano et al., arXiv:1205.3005)."}, "notes": ["The bands, and so the gap, were made self-consistent with spin–orbit coupling, with no atom moved.", "The remaining notes are on the crystal's structure and ground state.", "The gap in r²SCAN is typically 20 to 30% too narrow, by our tests."], "structure": {"cell": {"a": 8.446, "c": 7.427}, "sites": [["In", "9b", 0.135, 0.865, 0], ["P", "3a", 0, 0, 0.6033], ["O", "3a", 0, 0, 0.8164], ["O", "9b", 0.2089, 0.7911, 0.772], ["O", "9b", 0.2329, 0.7671, 0.2102]], "relaxed_in": "r²SCAN", "starting_structure": "a calculated one from the Alexandria database"}, "values": {"r²SCAN_gap_without_the_coupling_eV": 2.72, "r²SCAN_gap_with_the_coupling_eV": 2.72, "valence_top_at": "Γ", "conduction_bottom_at": "Γ", "valence_spin_splitting_meV": 0, "valence_spin_splitting_coefficient_α_eV_Å": "under 0.05", "conduction_spin_splitting_meV": 0, "conduction_spin_splitting_coefficient_α_eV_Å": "under 0.05"}, "ground_state": {"method": "r²SCAN", "program": "dft", "energy_above_hull_meV_per_atom": 70, "magnetic_order": "none"}, "notes_on_the_results": {"notes": ["Without the coupling, the valence edge at Γ has three levels within 234 meV. With it, the second pair of levels there lies 232 meV lower than the first, and the third 237 meV lower. The closest fit to one threefold level has a split-off energy of 7.5 meV. That doesn't count as a value, since unrelated levels can fit so small an energy by chance.", "Without the coupling, the conduction edge isn't a threefold level that lies clear of the other bands, so it gets no split-off energy.", "Spins at the valence edge: the band's two branches lie within 1 meV of each other. Near Γ they have no splitting that is linear in k, or one with a coefficient under 0.05 eV Å. The fit gives about 0.016, which is too small to be resolved here.", "Spins at the conduction edge: the band's two branches lie within 1 meV of each other. Near Γ they have no splitting that is linear in k, or one with a coefficient under 0.05 eV Å. The fit gives about 0.017, which is too small to be resolved here."]}, "run_times": {"this_property": ["r²SCAN+SOC single point with band energies (11 atoms, 80 k-points, with a search for the band edges over many further k-points): 22 s on 16 vCPUs (AMD EPYC)."]}}